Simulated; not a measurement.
{"formula": "NaMnF3", "space_group": "Pnma", "property": "the elastic constants, and the bulk, shear and Young's moduli", "method": {"name": "small strains, starting from the crystal as relaxed in vdW-DF2", "program": "VASP 6.6.1", "run_in": "vdW-DF2", "as_run": ["VASP strained the relaxed crystal, in vdW-DF2."], "in_general": "The cell is strained slightly along each independent direction, its atoms are relaxed, and the elastic constants are read from the stresses, in the ground state's own method and magnetic order. The moduli are Hill's means for a dense polycrystal at 0 K. They say how a perfect crystal gives at first, and nothing of when it yields or breaks. Our DFT code, VASP or ABINIT gives the forces and stresses, and our own scripts fit the constants to them. Outside our DFT code they also relax the atoms, and they correct VASP's stress for its cutoff."}, "notes": ["VASP strained the relaxed crystal, in vdW-DF2."], "values": {"bulk_modulus_in_GPa": 63, "shear_modulus_in_GPa": 25, "Young's_modulus_in_GPa": 66}, "structure": {"cell": {"a": 5.832, "b": 8.134, "c": 5.602}, "sites": [["Na", "4c", 0.0578, 0.25, 0.5156], ["Mn", "4a", 0, 0, 0], ["F", "4c", 0.443, 0.25, 0.377], ["F", "8d", 0.1943, 0.5651, 0.3105]], "relaxed_in": "vdW-DF2", "starting_structure": "a measured one from the Crystallography Open Database"}, "notes_on_the_results": {"notes": ["Elastic constants in GPa (atoms relaxed under strains of about 1%, x along a and y in the plane of a and b): C₁₁ = 112, C₁₂ = 43.9, C₁₃ = 50.6, C₂₂ = 97.7, C₂₃ = 39.7, C₃₃ = 89.7, C₄₄ = 20.3, C₅₅ = 26.3, C₆₆ = 24.3.", "A polycrystal, by Hill's mean: bulk modulus 62.7 GPa, shear modulus 24.9 GPa, Young's modulus 66.0 GPa, Poisson's ratio 0.32."]}, "run_times": {"this_calculation": ["The learned potential PET-OMat, finite-difference Hessian to precondition DFT's relaxation, 7 runs (20 atoms): 8 to 12 s each on 4 vCPUs, summing to 71 s.", "VASP, vdW-DF2 relaxation in a fixed cell for the elastic constants, 7 runs (20 atoms, 72 k-points, spin-polarised): from 4.6 min (2 steps) to 14 min (3 steps) on 32 vCPUs, summing to 65 min.", "Together these used 35 vCPU-hours."]}}